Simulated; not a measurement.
{"material": "amorphous Hf₈₂Si₁₃Zr₅ oxynitride with 44% N", "family": "amorphous high-κ oxides", "design": {"base": "Hf", "second": "Zr", "second_percent": 5, "third": "Si", "third_percent": 13, "fourth": null, "fourth_percent": 0, "nitrogen": 44}, "nominal_atomic_percent": {"Hf": 31.07, "N": 27.33, "O": 34.78, "Si": 4.93, "Zr": 1.89}, "method": "One cell of this glass, which learned potentials quenched from the melt and DFT then relaxed. One cell's values scatter about the glass's. Springs kept the hot anions from pairing. So fast a quench leaves more disorder than a real glass has, and the composition may really crystallise or unmix. VASP then calculated the cells in r²SCAN+rVV10 at one k-point, without spin. A cell counts as relaxed if no force is over 0.15 eV/Å. A learned potential proposes how the ions follow a strain or a field, and directions in which it slides are pinned. That can leave one cell's modulus a fifth too high. The moduli are Voigt's averages, an upper bound. Neighbours are counted within 1.32 times the cation's usual distance to its three nearest anions, and their means are over the cations. The mean bond length averages each kind of bond's median. The formation energy is from the elements' crystals and molecules, whose runs had their own cutoff and k-meshes, with no correction. The electrons' responses are plain r²SCAN's. The spectrum is of independent electrons on a finer mesh, with the empty bands raised by HSE06's shift. Tauc's line is fitted where α is 30,000 to 200,000 per cm, and no gap is given where it ends well below the cells' lowest transitions. The index is at 633 nm, from ε∞ in a finite field, with that spectrum's dispersion.", "check_against_measurements": {"summary": "Against measurements on dense films and bulk glasses of oxides and oxynitrides, this method's mean error, and its root-mean-square error in a change, were: density 1% low and 5% (45 cases); Young's modulus 18% low and 21% (29 cases); index 1% high and 3% (34 cases); dielectric constant κ 3% low and 37% (76 cases); Tauc gap 13% low and 23% (31 cases, and 1 with no value). Over amorphous materials of all sorts, they were 1% high and 2% for 50 bond lengths, and 1% high and 13% for 53 coordination numbers. No formation energy or thermal conductivity was compared.", "properties": {"density": {"bar": "met", "least_change_taken_as_resolved": "12%"}, "Young's modulus": {"bar": "missed, with an error in a change of 21% (23% among films), against a bar of 11% and 64% for predicting no change", "least_change_taken_as_resolved": "26%"}, "refractive index": {"bar": "missed, with an error in a change of 4.1% among films, against a bar of 3.5% and 19% for predicting no change", "least_change_taken_as_resolved": "7%"}, "dielectric constant κ": {"bar": "missed, with an error in a change of 37% (45% among films), against a bar of 15% and 90% for predicting no change", "least_change_taken_as_resolved": "57%"}, "Tauc gap": {"bar": "missed, with an error in a change of 23%, against a bar of 9% and 39% for predicting no change", "least_change_taken_as_resolved": "26%"}, "mean bond length": {"bar": "missed, with an error in a change of 2.7% among films, against a bar of 2% and 22% for predicting no change", "least_change_taken_as_resolved": "4%"}, "mean coordination number": {"bar": "missed, with an error in a change of 13% (15% among films), against a bar of 10% and 69% for predicting no change", "least_change_taken_as_resolved": "17%"}}}, "atoms_in_the_cell": {"Hf": 32, "N": 28, "O": 36, "Si": 5, "Zr": 2}, "density_g_per_cm3": 9.11, "youngs_modulus_gpa": 150.368, "mean_coordination": 5.718, "mean_bond_length_angstrom": 2.098, "formation_energy_ev_per_atom": -2.693, "static_dielectric_constant": 21.273, "refractive_index": 2.392, "tauc_gap_ev": 3.315, "bulk_modulus_gpa": 136.327, "shear_modulus_gpa": 57.123, "electronic_dielectric_constant": 5.404, "hse06_gap_between_levels_at_gamma_ev": 3.261, "failures": [], "structure_from_the_learned_potential": {"cubic_cell_side_angstrom": 10.851, "positions_angstrom": {"Hf": [[3.959, 2.135, 0.418], [7.341, 1.314, 0.292], [3.908, 3.442, 4.498], [6.748, 9.168, 3.204], [4.844, 5.054, 7.543], [8.77, 0.952, 3.146], [1.469, 4.807, 0.135], [9.293, 6.082, 2.784], [5.919, 9.57, 10.607], [9.5, 3.616, 8.536], [8.592, 7.118, 9.291], [5.784, 8.124, 6.942], [3.655, 7.37, 9.733], [0.028, 3.098, 5.069], [1.46, 5.656, 3.968], [8.34, 10.255, 8.595], [0.174, 0.989, 10.436], [0.244, 10.847, 7.156], [0.726, 5.665, 7.534], [2.881, 10.163, 1.346], [5.622, 6.246, 4.506], [1.538, 2.317, 2.363], [2.102, 2.813, 7.698], [9.132, 9.329, 1.013], [8.561, 5.601, 5.869], [4.011, 6.562, 1.833], [9.46, 3.403, 1.151], [2.552, 8.055, 6.519], [0.736, 8.561, 9.991], [6.261, 4.467, 10.24], [6.186, 3.687, 2.396], [3.114, 10.84, 9.104]], "N": [[0.286, 3.621, 7.102], [7.053, 8.817, 5.237], [5.865, 2.758, 0.408], [9.557, 5.644, 8.124], [1.53, 6.464, 5.848], [6.82, 0.39, 9.445], [2.432, 9.527, 4.983], [9.413, 0.988, 0.837], [3.542, 5.633, 3.674], [1.476, 1.423, 6.031], [5.785, 4.194, 4.324], [2.506, 6.51, 0.404], [10.087, 4.933, 4.597], [7.202, 10.331, 1.421], [1.911, 1.0, 0.565], [7.773, 8.381, 7.774], [2.613, 9.204, 10.305], [2.625, 3.555, 1.069], [4.373, 7.966, 5.324], [3.777, 3.505, 6.658], [1.766, 3.535, 4.072], [10.81, 4.865, 1.606], [4.418, 0.092, 0.19], [1.829, 0.393, 3.143], [6.318, 6.126, 6.564], [4.747, 10.142, 3.298], [4.562, 2.164, 2.755], [10.337, 10.108, 9.334]], "O": [[8.321, 3.559, 6.758], [9.176, 1.743, 5.109], [9.2, 10.077, 6.639], [1.914, 4.586, 8.859], [3.901, 6.977, 7.642], [8.387, 7.865, 2.186], [5.602, 7.539, 2.919], [8.233, 3.345, 10.181], [7.937, 8.923, 10.21], [1.757, 9.633, 7.681], [4.677, 1.487, 5.213], [7.33, 6.105, 10.201], [6.865, 0.59, 3.878], [4.67, 5.498, 9.509], [9.425, 7.447, 5.845], [10.768, 3.074, 10.175], [6.001, 3.59, 8.344], [9.518, 9.952, 3.051], [1.458, 7.248, 8.615], [5.397, 5.179, 1.284], [1.322, 1.124, 8.641], [10.376, 2.359, 2.928], [6.997, 1.185, 6.68], [9.357, 1.483, 7.798], [7.709, 6.11, 4.143], [4.874, 7.925, 0.45], [0.249, 7.212, 3.24], [10.002, 7.517, 10.699], [7.785, 2.414, 2.198], [4.3, 0.047, 7.535], [2.908, 8.398, 2.711], [5.147, 8.751, 8.867], [0.197, 10.354, 5.08], [3.674, 2.072, 9.115], [0.489, 9.38, 1.215], [8.088, 4.777, 1.8]], "Si": [[8.367, 1.935, 6.506], [3.772, 8.988, 4.078], [1.726, 0.234, 4.839], [8.431, 8.674, 6.194], [5.215, 0.882, 3.761]], "Zr": [[5.174, 1.792, 7.32], [0.613, 9.177, 3.344]]}}, "structure_relaxed_by_dft": {"cubic_cell_side_angstrom": 10.848, "positions_angstrom": {"Hf": [[3.948, 2.152, 0.347], [7.318, 1.334, 0.281], [3.923, 3.458, 4.502], [6.769, 9.187, 3.201], [4.823, 5.049, 7.56], [8.797, 0.964, 3.14], [1.459, 4.81, 0.123], [9.271, 6.101, 2.798], [5.929, 9.56, 10.599], [9.496, 3.569, 8.551], [8.59, 7.132, 9.26], [5.729, 8.168, 6.95], [3.618, 7.368, 9.727], [0.017, 3.12, 5.069], [1.476, 5.662, 3.916], [8.337, 10.285, 8.587], [0.235, 0.932, 10.46], [0.267, 10.81, 7.182], [0.702, 5.636, 7.512], [2.937, 10.176, 1.367], [5.654, 6.282, 4.508], [1.602, 2.329, 2.399], [2.114, 2.757, 7.693], [9.11, 9.33, 1.002], [8.506, 5.558, 5.899], [4.019, 6.562, 1.824], [9.477, 3.397, 1.162], [2.537, 8.018, 6.497], [0.736, 8.512, 10.022], [6.275, 4.503, 10.251], [6.205, 3.693, 2.4], [3.242, 10.725, 9.04]], "N": [[0.287, 3.6, 7.113], [7.033, 8.801, 5.232], [5.855, 2.794, 0.426], [9.522, 5.597, 8.127], [1.543, 6.408, 5.826], [6.795, 0.425, 9.415], [2.402, 9.476, 4.949], [9.408, 0.97, 0.814], [3.554, 5.635, 3.669], [1.499, 1.407, 6.047], [5.806, 4.226, 4.321], [2.474, 6.537, 0.413], [10.039, 4.933, 4.606], [7.186, 10.323, 1.387], [1.954, 1.036, 0.628], [7.685, 8.412, 7.789], [2.574, 9.225, 10.348], [2.641, 3.587, 1.058], [4.366, 7.988, 5.323], [3.8, 3.479, 6.664], [1.773, 3.56, 4.099], [10.822, 4.859, 1.629], [4.448, 0.094, 0.184], [1.816, 0.39, 3.167], [6.296, 6.149, 6.568], [4.716, 10.161, 3.268], [4.521, 2.177, 2.761], [10.353, 10.064, 9.314]], "O": [[8.317, 3.516, 6.755], [9.201, 1.722, 5.092], [9.21, 10.033, 6.66], [1.926, 4.566, 8.845], [3.926, 6.991, 7.642], [8.344, 7.883, 2.192], [5.562, 7.593, 2.923], [8.227, 3.36, 10.194], [7.935, 8.952, 10.177], [1.808, 9.604, 7.66], [4.743, 1.522, 5.205], [7.294, 6.179, 10.176], [6.864, 0.576, 3.835], [4.653, 5.506, 9.531], [9.384, 7.404, 5.945], [10.775, 3.036, 10.2], [6.016, 3.627, 8.353], [9.475, 9.939, 3.072], [1.445, 7.229, 8.593], [5.441, 5.215, 1.31], [1.372, 1.074, 8.665], [10.412, 2.351, 2.911], [7.042, 1.11, 6.681], [9.385, 1.449, 7.791], [7.71, 6.146, 4.15], [4.879, 7.914, 0.41], [0.21, 7.23, 3.249], [9.957, 7.51, 10.72], [7.794, 2.414, 2.203], [4.315, 0.062, 7.388], [2.893, 8.39, 2.691], [4.905, 8.935, 8.856], [0.192, 10.333, 5.119], [3.719, 1.996, 9.08], [0.439, 9.404, 1.218], [8.096, 4.771, 1.8]], "Si": [[8.393, 1.891, 6.492], [3.77, 8.981, 4.056], [1.729, 0.209, 4.861], [8.394, 8.66, 6.216], [5.209, 0.892, 3.747]], "Zr": [[5.224, 1.789, 7.3], [0.597, 9.195, 3.336]]}}, "run_times": ["melt and quench on the learned potential PET-MAD-S 1.6 (with VASP's single points, to correct its pressure), 6 runs (100 to 103 atoms): 6,491 to 9,574 s each on 4 vCPUs (AMD EPYC).", "r²SCAN+rVV10 relaxation in VASP, 6 runs (100 to 103 atoms): 356 to 717 s each on 16 vCPUs (AMD EPYC, Intel Xeon).", "r²SCAN response to a field in VASP, 4 runs (100 to 103 atoms): 1,825 to 2,668 s each on 16 vCPUs (AMD EPYC).", "r²SCAN+rVV10 force constants in VASP, 4 runs (100 to 103 atoms): 547 to 1,651 s each on 16 vCPUs (AMD EPYC).", "r²SCAN+rVV10 elastic constants in VASP, 6 runs (100 to 103 atoms): 849 to 1,396 s each on 16 vCPUs (AMD EPYC, Intel Xeon).", "HSE06 levels in VASP, 4 runs (100 to 103 atoms): 181 to 431 s each on 16 vCPUs (AMD EPYC, Intel Xeon).", "r²SCAN optical spectrum in VASP, 4 runs (100 to 103 atoms): 754 to 1,279 s each on 16 vCPUs (AMD EPYC)."]}